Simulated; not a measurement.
{"formula": "PdSiF6", "space_group": "R-3", "property": "refractive index and optical absorption", "method": {"name": "r²SCAN by independent particles, moved to HSE06's gap, without excitons, local fields, phonons or spin–orbit coupling", "program": "dft", "known_error": "We have no test on magnets, and in our tests on 54 other crystals with direct gaps over 1.2 eV, it missed the refractive index measured below the gap by 3% on average."}, "notes": ["In a magnet one shift for all transitions is crude, and those within an ion's own shell, which colour many such crystals, are missing.", "The onsets share the error of HSE06's gap. In our one test on a magnet of a 4d or 5d metal HSE06's gap was about 2 eV wider than the measured one, and in 44 magnetic insulators of 3d metals it missed by 0.7 eV on average.", "Coordinates of k are in the reciprocal axes of the conventional cell.", "The remaining notes are on the crystal's structure and ground state.", "r²SCAN can choose the wrong magnetic order, or give one to a crystal that really has none."], "caution": "The crystal's structure or ground state is in some doubt; see the notes after the results.", "structure": {"cell": {"a": 4.914, "c": 13.374}, "sites": [["Pd", "3a", 0, 0, 0], ["Si", "3b", 0, 0, 0.5], ["F", "18f", -0.0028, 0.2804, 0.5729]], "relaxed_in": "r²SCAN", "starting_structure": "a calculated one from the Alexandria database"}, "values": {"refractive_index_at_long_wavelengths": 1.52, "electronic_permittivity": 2.32, "refractive_index_at_589_nm": 1.54, "refractive_index_at_589_nm_by_polarisation": {"across c": 1.53, "along c": 1.54}, "birefringence_at_long_wavelengths": 0.006, "birefringence_at_589_nm": 0.007, "abbe_number": 53, "onset_of_direct_absorption_at_1_per_μm_eV": 4.57, "onset_above_band_gap_eV": 0.21, "onset_of_direct_absorption_at_10_per_μm_eV": 4.72, "direct_absorption_at_589_nm_per_μm": 0, "efficiency_of_an_ideal_solar_cell_0.5_μm_thick_by_direct_absorption_percent": 0.0}, "ground_state": {"method": "r²SCAN", "program": "dft", "energy_above_hull_meV_per_atom": 0, "magnetic_order": "ferromagnetic", "kind_of_order_is_decided_in_this_method": false}, "notes_on_the_results": {"notes": ["Every transition is moved up by 1.88 eV, which makes the least direct gap 4.50 eV, as in HSE06. The band gap in HSE06 is 4.36 eV, and without a phonon or the flip of a spin nothing is absorbed between the two.", "The transition across r²SCAN's least direct gap, at the zone-boundary point k = (0, 0.5, 1), is forbidden or nearly so: its Kane energy 2|p|²/m is under 0.01 eV. No transition at that point up to 3.0 eV higher has a mean Kane energy of 1 eV.", "The polarisations' onsets lie close together: their spread, from where one reaches 1 per μm to where all do, is 0.05 eV.", "Up to 12 eV, the mean ε₂, smoothed, has 5 peaks, of which the lowest in energy and the most prominent are 0.41 at 4.7 eV, 2.1 at 6.5 eV, 1.5 at 7.4 eV and 0.78 at 8.9 eV.", "The remaining notes are on the crystal's structure and ground state.", "The magnetic order is undecided, since the lowest states are too close to rank with confidence.", "The gap depends on the order: in r²SCAN and on the same k-points, another state, with opposed spins and no net moment, has a gap that is 0.05 eV wider.", "Without a U, the gap in r²SCAN of a compound with moments on an open d shell can be several times too narrow."]}, "run_times": {"this_property": ["HSE06 single point with band energies (8 atoms, 98 k-points, bands at 3 k-points, spin-polarised): 43 s on 16 vCPUs (AMD EPYC).", "r²SCAN single point with independent-particle optics, 2 runs (8 atoms, 8×8×8 k-mesh, spin-polarised): 44 s (1 k-point for the optics, 18 empty bands) and 5.8 min (28 empty bands) on 4 vCPUs (AMD EPYC).", "Together these used 38 vCPU-minutes."]}}